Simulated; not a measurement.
{"formula": "NbO2", "space_group": "I4_1/a", "property": "Seebeck coefficient against doping and temperature", "of": {"carriers": "holes"}, "method": {"name": "Boltzmann equation at a constant relaxation time, on r²SCAN's bands with spin–orbit coupling", "program": "The DFT code and BoltzTraP2 26.3.1", "known_error": "In our tests on 18 doped crystals with gaps under 1 eV in r²SCAN, it missed 76 measured coefficients by 24 μV/K in the median, and nine in ten by under 100."}, "notes": ["BoltzTraP2 interpolated the bands from 122 k-points that symmetry leaves distinct, and misses further points near the edges by about 1 meV.", "The undoped values hang on the gap, and the coefficient above all on the assumption that electrons and holes have the same relaxation time. At 300 K they hold only for a perfect crystal, since a real one's defects can outnumber so few carriers. At 300 K the coefficient can be tens of μV/K off, since the sums count no state over 18 kT from the Fermi level.", "Each mass is that of one parabolic band with as many holes and the same conductivity or Seebeck coefficient. Those are of the holes alone, and count the undoped crystal's own among them.", "The values without an axis are for grains of all orientations side by side.", "While one sign of carrier conducts, the coefficient depends on how the relaxation time changes with energy, and not on its length. The second set of values has scattering in proportion to the density of states, which in doped crystals missed measurements by more, nearly always falling short, and sometimes had the wrong sign.", "Doping only moves the Fermi level in the static crystal's bands, which is crude at 10²¹ per cm³. Phonon drag and polarons are left out, and whether the crystal can be so doped or so heated isn't calculated.", "The remaining notes are on the crystal's structure and ground state.", "A crystal with this formula and space group has been made, but this one began from another, predicted structure, and needn't have the same arrangement of atoms."], "caution": "Some of these results are doubtful; see the notes after them.", "values": {"net_doping_per_cm3": [1e+18, 1e+19, 1e+20, 1e+21], "seebeck_coefficient_microvolt_per_K": {"300 K": [729, 531, 333, 136], "600 K": [-320, 183, 396, 208], "900 K": [-280, -254, 110, 238]}, "seebeck_coefficient_with_scattering_by_density_of_states_microvolt_per_K": {"300 K": [716, 529, 331, 126], "600 K": [-438, -328, 324, 171], "900 K": [-311, -315, -227, 179]}, "seebeck_coefficient_by_axis_microvolt_per_K": {"a": {"300 K": [728, 535, 339, 177], "600 K": [-496, -228, 448, 289], "900 K": [-367, -362, -118, 291]}, "c": {"300 K": [729, 531, 332, 130], "600 K": [88, 456, 383, 186], "900 K": [-34, 19, 303, 215]}}, "conductivity_over_relaxation_time_1e18_per_ohm_m_s": {"300 K": [0.007, 0.07, 0.7, 6.5], "600 K": [0.11, 0.098, 0.6, 5.7], "900 K": [1.1, 1.0, 0.85, 5.0]}, "conductivity_over_relaxation_time_by_axis_1e18_per_ohm_m_s": {"a": {"300 K": [0.0014, 0.014, 0.14, 1.2], "600 K": [0.12, 0.059, 0.18, 1.9], "900 K": [1.2, 1.1, 0.58, 2.2]}, "c": {"300 K": [0.018, 0.18, 1.8, 17], "600 K": [0.1, 0.18, 1.4, 13], "900 K": [0.87, 0.86, 1.4, 10]}}, "undoped_seebeck_coefficient_microvolt_per_K": {"300 K": -584, "600 K": -363, "900 K": -282}, "undoped_seebeck_coefficient_with_scattering_by_density_of_states_microvolt_per_K": {"300 K": -813, "600 K": -433, "900 K": -310}, "undoped_seebeck_coefficient_by_axis_microvolt_per_K": {"a": {"300 K": -877, "600 K": -502, "900 K": -367}, "c": {"300 K": 136, "600 K": 7, "900 K": -40}}, "undoped_conductivity_over_relaxation_time_1e18_per_ohm_m_s": {"300 K": 0.00036, "600 K": 0.13, "900 K": 1.1}, "undoped_conductivity_over_relaxation_time_by_axis_1e18_per_ohm_m_s": {"a": {"300 K": 0.00038, "600 K": 0.14, "900 K": 1.2}, "c": {"300 K": 0.00031, "600 K": 0.1, "900 K": 0.88}}, "undoped_carriers_of_each_sign_per_cm3": {"300 K": 8500000000000000.0, "600 K": 3.2e+18, "900 K": 3.2e+19}, "fermi_level_below_the_valence_band_top_eV": {"300 K": [-0.17, -0.11, -0.05, 0.03], "600 K": [-0.31, -0.26, -0.14, -0.01], "900 K": [-0.34, -0.33, -0.24, -0.06]}, "conductivity_mass_in_electron_masses": {"300 K": [4.0, 4.0, 4.0, 4.4], "600 K": [4.7, 4.7, 4.7, 4.9], "900 K": [5.5, 5.5, 5.5, 5.7]}, "seebeck_mass_in_electron_masses": {"300 K": [6.2, 6.2, 6.1, 5.3], "600 K": [5.3, 5.3, 5.3, 5.2], "900 K": [4.8, 4.8, 4.7, 4.6]}, "highest_power_factor_over_relaxation_time_1e10_W_per_m_K2_s": {"300 K": 13, "600 K": 25, "900 K": 28}, "doping_at_that_power_factor_per_cm3": {"300 K": 6e+20, "600 K": 1e+21, "900 K": 1e+21}, "seebeck_coefficient_at_that_power_factor_microvolt_per_K": {"300 K": 180, "600 K": 208, "900 K": 238}, "gap_of_these_bands_eV": 0.5}, "structure": {"origin_choice": 2, "cell": {"a": 9.688, "c": 5.991}, "sites": [["Nb", "16f", 0.0115, 0.0078, 0.2767], ["O", "16f", 0.1027, 0.4012, 0.0078], ["O", "16f", 0.1094, 0.3851, 0.4868]], "relaxed_in": "r²SCAN", "starting_structure": "a calculated one from the Open Quantum Materials Database"}, "ground_state": {"method": "r²SCAN", "program": "dft", "energy_above_hull_meV_per_atom": 0, "magnetic_order": "none"}, "notes_on_the_results": {"notes": ["The undoped crystal's own electrons and holes change the coefficient by 10 μV/K or more up to 10¹⁹ per cm³ at 600 K and up to 10²⁰ at 900 K, and the second set's often at heavier doping and lower temperature too. Those values, of which some even have their sign reversed, hang on the gap, and on giving electrons and holes the same relaxation time. r²SCAN usually makes a gap too narrow. HSE06 gives these bands a gap of 1.27 eV.", "The bands have a gap of 0.50 eV, against a gap of 0.51 eV without spin–orbit coupling.", "Within 0.3 eV of their top, the valence bands have maxima at the zone-boundary point k = (0.5, 0, 0.5) (one valley), at a point near k = (0, 0, 0.67) (2 valleys, 0.12 eV lower) and at a point near k = (1, 0, 0.22) (2 valleys, 0.20 eV lower). Here k is in the reciprocal axes of the conventional cell. Valleys with a barrier of under 15 meV between them count as one.", "The highest power factor is sought among the dopings of 10¹⁷ to 10²¹ per cm³ that give the coefficient the carriers' own sign, and leave the Fermi level within 0.5 eV of the gap. At 600 and 900 K it is still rising at one of those limits.", "The remaining notes are on the crystal's structure and ground state.", "At its size, the gap in r²SCAN is typically 20 to 40% too narrow, by our tests, and can be under half the real one."]}, "run_times": {"this_property": ["r²SCAN+SOC single point with band energies, 3 runs (24 atoms, 81 k-points): from 18 s (bands at 7 k-points) to 73 s (bands at 127 k-points) on 16 vCPUs (AMD EPYC), summing to 1.9 min.", "BoltzTraP2, band interpolation and Boltzmann transport (24 atoms, 10 bands, 122 irreducible k-points): 3 s on 4 vCPUs (AMD EPYC).", "BoltzTraP2, band interpolation and search for valleys (24 atoms, 10 bands, 122 irreducible k-points): 2 s on 4 vCPUs (AMD EPYC).", "Together these used 32 vCPU-minutes."]}}